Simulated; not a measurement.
{"formula": "CrNbSe4", "space_group": "P2/m", "property": "Bader charges", "method": {"name": "r²SCAN+rVV10, with Bader's analysis of the density", "program": "our DFT code", "known_error": "In our tests on over 100 crystals, our DFT code's and VASP's mean charges of an element differed by 0.01 e in the median, and by about 0.3 e at most, in perchlorates, where our DFT code's match a calculation with all the electrons."}, "notes": ["A Bader charge is not an oxidation state: in a salt it's usually smaller, and in an alloy it also counts how the atoms share the space.", "Our own script averages the atoms' charges, and gives any maximum of the density on a bond between two like atoms of a non-metal or metalloid to those atoms.", "Electrons between the atoms, as in an electride, count as an atom's unless the density has a maximum there.", "The remaining notes are on the crystal's structure and ground state.", "Without a U, r²SCAN+rVV10 can turn an insulating sulfide or selenide with moments into a metal, as r²SCAN did GaV₄S₈ in our tests, though most such metals had no gap in HSE06 either.", "r²SCAN+rVV10 can give a metal moments that are too large, or that the real one lacks, and can choose the wrong order."], "values": {"mean_charges_e": {"Cr": 1.21, "Nb": 1.74, "Se": -0.74}, "mean_basin_volumes_Å3": {"Cr": 10.3, "Nb": 13.0, "Se": 27.7}}, "structure": {"cell": {"a": 6.049, "b": 3.497, "c": 6.617, "beta": 106.63}, "sites": [["Cr", "1a", 0, 0, 0], ["Nb", "1e", 0.5, 0.5, 0], ["Se", "2m", 0.2455, 0, 0.7496], ["Se", "2n", 0.2372, 0.5, 0.2433]], "relaxed_in": "r²SCAN+rVV10", "starting_structure": "a calculated one from the Alexandria database"}, "ground_state": {"method": "r²SCAN+rVV10", "program": "our DFT code", "energy_above_hull_meV_per_atom": 34, "magnetic_order": "antiferromagnetic"}, "run_times": {"this_property": ["Our DFT code, r²SCAN+rVV10 single point with Bader charges (12 atoms, 336 k-points, spin-polarised): 39 s on 16 vCPUs (AMD EPYC)."]}}